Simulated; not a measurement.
{"formula": "MgB2", "space_group": "P6/mmm", "property": "the optical frequencies, with the atoms that move in each", "method": {"name": "lattice dynamics at Γ, starting from the crystal as relaxed in revPBE", "program": "our DFT code", "run_in": "revPBE", "as_run": ["Our DFT code calculated the vibrations at Γ by perturbation theory in revPBE, for the relaxed crystal."], "in_general": "The harmonic frequencies at the zone centre of the primitive cell are calculated in the ground state's own method and magnetic order, for a metal or an insulator. They leave out the longitudinal shift, anharmonicity and the rest of the zone, so they can't show that a crystal is stable. Against 15 or more crystals' measurements, r²SCAN's and HSE06's highest frequency was typically 2 or 3% off, more if soft. Our DFT code gives the force constants, or VASP the forces on displaced atoms, from which our own scripts take them. The scripts impose the crystal's symmetry and the acoustic sum rule, and find the modes."}, "notes": ["Our DFT code calculated the vibrations at Γ by perturbation theory in revPBE, for the relaxed crystal."], "structure": {"cell": {"a": 3.092, "c": 3.55}, "sites": [["Mg", "1a", 0, 0, 0], ["B", "2d", "1/3", "2/3", 0.5]], "relaxed_in": "revPBE", "starting_structure": "a measured one from the Crystallography Open Database"}, "values": {"lowest_optical_vibration_at_Γ_in_cm⁻¹": 326, "highest_vibration_at_Γ_without_the_longitudinal_shift_in_cm⁻¹": 679}, "notes_on_the_results": {"notes": ["Optical vibrations at Γ in cm⁻¹, each with the element that has the largest share of its kinetic energy: 326 (×2, 53% B), 392 (53% B), 529 (×2, 100% B), 679 (100% B).", "Each element's frequency in cm⁻¹, if one of its atoms moved in every primitive cell, all in step, with the other atoms held, as a root mean square over sites and directions: Mg 240 and B 450. That leaves out the forces between an atom and its own copies, the nearest 3.1 Å away, so an atom that moved alone could be far faster. The root mean square of all the frequencies at Γ, with the three acoustic ones as zero, is 393 cm⁻¹."]}, "run_times": {"this_calculation": ["Our DFT code, revPBE DFPT Γ-point phonons with their ground state (3 atoms, 8,379 k-points): 14 s on 16 vCPUs (Intel Xeon)."]}}